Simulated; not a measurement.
{"series": "Core levels of the products of the adsorption of ethyl compounds, EtX, on bare NiSi(010), in the setting Pnma, whose b is the shortest axis", "what_changes": "the head group X", "about": "These values are gathered from the members' own records, and the series may have further members that aren't given here. A pair of members is compared in the methods that have both. The methods disagree on it if two put it in opposite orders, each by more than any stated margin, and it's otherwise too close to tell if one is within that margin. Signs are counted likewise. A percentage is null where the mean size is within the margin. Agreement between methods doesn't show that they're right.", "quantities": [{"quantity": "shift of the named atom's line from the free molecule's, in eV", "methods_and_checks": ["Plane-wave PAW DFT in VASP 6.6.1, as the difference of total energies with and without a core hole, corrected on a surface for the hole's periodic images. Each functional takes the same structure, which r²SCAN+rVV10 in our DFT code relaxed, mostly from a learned potential's proposal. Each element's binding energies are tied to one measured line, so the functionals' agreement on their size shows little, and it's their changes between members that test them. The runs have a frozen core, and on our test molecules r²SCAN's 2p shifts of Al, Si, P and S were on average 6 to 7% larger than all-electron PySCF's, by up to 0.6 eV, and some metals' were off by as large a share or more. A small shift whose initial- and final-state parts nearly cancel can be off by a larger one. A member with unlike atoms of an element gives the sort that its note names. Unless the quantity names an element, that atom can be of another element from one member to the next, as the one that binds comes first. Outside metals each face has its own zero, its vacuum level, so a change of binding energy between faces includes that of their potentials, and spectra wouldn't show it as it stands. Members can differ in their site and coverage, and their own records have the known errors."], "members": [{"member": "EtSH", "note": "2p3/2 of S in C2H5S, bonded to C, and to 2 Si of the surface; counted from free EtSH's S bonded to H and C; its sort is unchecked against measurements", "r²SCAN": -1.66, "RPBE": -1.85, "PBEsol": -1.67}, {"member": "EtCOOH", "note": "1s of O in C3H5O, bonded to C, and to Si of the surface; counted from free EtCOOH's O bonded to C; its sort is unchecked against measurements", "RPBE": -2.04, "PBEsol": -1.83}]}, {"quantity": "C 1s binding energy from the Fermi level, in eV", "methods_and_checks": ["Plane-wave PAW DFT in VASP 6.6.1, as the difference of total energies with and without a core hole, corrected on a surface for the hole's periodic images. Each functional takes the same structure, which r²SCAN+rVV10 in our DFT code relaxed, mostly from a learned potential's proposal. Each element's binding energies are tied to one measured line, so the functionals' agreement on their size shows little, and it's their changes between members that test them. The runs have a frozen core, and on our test molecules r²SCAN's 2p shifts of Al, Si, P and S were on average 6 to 7% larger than all-electron PySCF's, by up to 0.6 eV, and some metals' were off by as large a share or more. A small shift whose initial- and final-state parts nearly cancel can be off by a larger one. A member with unlike atoms of an element gives the sort that its note names. Unless the quantity names an element, that atom can be of another element from one member to the next, as the one that binds comes first. Outside metals each face has its own zero, its vacuum level, so a change of binding energy between faces includes that of their potentials, and spectra wouldn't show it as it stands. Members can differ in their site and coverage, and their own records have the known errors."], "members": [{"member": "EtSH", "note": "1s of C in C2H5S, bonded to 2 H, C and S; its sort is unchecked against measurements", "r²SCAN": 285.01, "RPBE": 284.96, "PBEsol": 284.97}, {"member": "EtCOOH", "note": "1s of C in C3H5O, bonded to O and C, and to Si and Ni of the surface; its sort is unchecked against measurements", "r²SCAN": 284.23, "RPBE": 284.28, "PBEsol": 284.48}], "agreement": {"margin": 0.1, "all methods": {"on_each_member's_sign": {"agree": 2, "disagree": 0}, "on_each_pair's_order": {"agree": 1, "disagree": 0}}, "RPBE against r²SCAN": {"on_each_member's_sign": {"agree": 2, "disagree": 0}, "on_each_pair's_order": {"agree": 1, "disagree": 0}, "mean_difference": 0.0, "mean_absolute_difference_as_percent_of_the_mean_size": 0.0, "mean_absolute_difference_in_changes_between_members_as_percent_of_their_mean_size": 12.8}, "PBEsol against r²SCAN": {"on_each_member's_sign": {"agree": 2, "disagree": 0}, "on_each_pair's_order": {"agree": 1, "disagree": 0}, "mean_difference": 0.105, "mean_absolute_difference_as_percent_of_the_mean_size": 0.1, "mean_absolute_difference_in_changes_between_members_as_percent_of_their_mean_size": 37.2}}}, {"quantity": "shift from the substrate's own line, of a surface atom that the species has changed, in eV", "methods_and_checks": ["Plane-wave PAW DFT in VASP 6.6.1, as the difference of total energies with and without a core hole, corrected on a surface for the hole's periodic images. Each functional takes the same structure, which r²SCAN+rVV10 in our DFT code relaxed, mostly from a learned potential's proposal. Each element's binding energies are tied to one measured line, so the functionals' agreement on their size shows little, and it's their changes between members that test them. The runs have a frozen core, and on our test molecules r²SCAN's 2p shifts of Al, Si, P and S were on average 6 to 7% larger than all-electron PySCF's, by up to 0.6 eV, and some metals' were off by as large a share or more. A small shift whose initial- and final-state parts nearly cancel can be off by a larger one. A member with unlike atoms of an element gives the sort that its note names. Unless the quantity names an element, that atom can be of another element from one member to the next, as the one that binds comes first. Outside metals each face has its own zero, its vacuum level, so a change of binding energy between faces includes that of their potentials, and spectra wouldn't show it as it stands. Members can differ in their site and coverage, and their own records have the known errors."], "members": [{"member": "EtSH", "note": "2p3/2 of surface Si bonded to 4 Ni and Si, and to S of the species; its sort is unchecked against measurements", "r²SCAN": 0.0, "RPBE": -0.03, "PBEsol": -0.01}, {"member": "EtCOOH", "note": "2p3/2 of surface Ni bonded to 4 Si, and to C of the species; its sort is unchecked against measurements", "r²SCAN": -0.75, "RPBE": -0.72, "PBEsol": -0.72}], "agreement": {"margin": 0.1, "all methods": {"on_each_member's_sign": {"agree": 1, "disagree": 0, "too_close_to_tell": 1}, "on_each_pair's_order": {"agree": 1, "disagree": 0}}, "RPBE against r²SCAN": {"on_each_member's_sign": {"agree": 1, "disagree": 0, "too_close_to_tell": 1}, "on_each_pair's_order": {"agree": 1, "disagree": 0}, "mean_difference": 0.0, "mean_absolute_difference_as_percent_of_the_mean_size": 8.0, "mean_absolute_difference_in_changes_between_members_as_percent_of_their_mean_size": 8.0}, "PBEsol against r²SCAN": {"on_each_member's_sign": {"agree": 1, "disagree": 0, "too_close_to_tell": 1}, "on_each_pair's_order": {"agree": 1, "disagree": 0}, "mean_difference": 0.01, "mean_absolute_difference_as_percent_of_the_mean_size": 5.3, "mean_absolute_difference_in_changes_between_members_as_percent_of_their_mean_size": 5.3}}}]}